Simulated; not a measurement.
{"formula": "CsTmCoS3", "space_group": "Cmcm", "property": "band gap and magnetic moments under pressure", "method": {"name": "r²SCAN+rVV10, from cells of slightly less and more volume with the shape and atoms relaxed, at 0 K", "program": "our DFT code", "known_error": "In our tests of r²SCAN on nine mostly stiff crystals without moments, the gap's dE/d ln V was on average 1.0 eV from the measured one and its dE/dP 7 meV per GPa, though a soft crystal's error per GPa can be many times that, and those tests say nothing of a magnet's slopes; none of those tests used our PAW files with 4f in the core."}, "notes": ["With 4f held in the core, the band edges are those of the other electrons, and the real crystal may have a 4f level between them.", "The remaining notes are on the crystal's structure and ground state.", "Tm is calculated as trivalent, with its 4f electrons held in the core, so their moment and levels are left out. Its PAW file is pslibrary's, regenerated with an added f projector that was set by agreement with VASP.", "Tm's empty 4f level may really lie below the conduction band, and narrow the gap.", "Without a U, the gap in r²SCAN+rVV10 of a compound with moments on an open d shell can be several times too narrow.", "r²SCAN+rVV10 can choose the wrong magnetic order, or give one to a crystal that really has none."], "values": {"gap_slope_with_pressure_meV_per_GPa": -33.7, "gap_slope_with_log_volume_eV": 1.16, "least_direct_gap_slope_with_log_volume_eV": 1.16, "log_moment_slope_with_log_volume": 0.15, "hydrostatic_bulk_modulus_GPa": 34.3}, "structure": {"cell": {"a": 3.904, "b": 15.266, "c": 10.306}, "sites": [["Cs", "4c", 0, 0.2615, 0.25], ["Tm", "4a", 0, 0, 0], ["Co", "4c", 0, 0.5359, 0.25], ["S", "4c", 0, 0.951, 0.25], ["S", "8f", 0, 0.3862, 0.562]], "relaxed_in": "r²SCAN+rVV10", "starting_structure": "a calculated one from the Materials Project"}, "ground_state": {"method": "r²SCAN+rVV10", "program": "our DFT code", "energy_above_hull_meV_per_atom": 0, "band_gap_eV": 1.01, "magnetic_order_without_4f_moments": "antiferromagnetic"}, "notes_on_the_results": {"notes": ["With 2% less and more volume (steps of 0.02 in ln V), and the shape and atoms relaxed, in the same magnetic order, the pressure changes by +0.72 and −0.66 GPa, which is a bulk modulus of 34.3 GPa. Each 1% of volume changes a by 0.24%, b by 0.53% and c by 0.23%.", "The r²SCAN+rVV10 gap changes by −23 meV when squeezed and by +23 meV when stretched, so dE/d ln V is 1.16 eV and dE/dP is −33.7 meV per GPa.", "The gap stays direct, so the least direct gap has nearly the same slope.", "The integral of the spin density's size, which is 0.46 μB per atom, changes by −0.31% when squeezed and by +0.28% when stretched, so d ln m/d ln V is 0.15."]}, "run_times": {"this_property": ["Our DFT code, r²SCAN+rVV10 relaxation in a fixed cell, 7 runs (24 atoms, 60 k-points, spin-polarised): from 49 s (1 step) to 1.9 min (4 steps) on 16 vCPUs (AMD EPYC), summing to 9.6 min.", "Our DFT code, r²SCAN+rVV10 single point with band energies, 3 runs (24 atoms, 60 k-points, bands at 41 k-points, spin-polarised): 45 to 53 s each on 16 vCPUs (AMD EPYC), summing to 2.5 min.", "Together these used 3.2 vCPU-hours."]}}